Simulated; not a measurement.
{"formula": "Ba7Pd2Ag2", "space_group": "Imm2", "property": "orbital make-up of the electronic states", "method": {"name": "r²SCAN, with Löwdin's projections of the states", "program": "our DFT code", "known_error": "In our tests on 61 crystals, our DFT code and VASP agreed within 0.05 eV on a centre and 1 point on a share nine times in ten, but another choice of orbitals often changes a share by 10 to 60% of itself, and typically moves a centre by 0.1 eV, or by 0.3 for an early metal's d and 0.7 for a metal's p."}, "notes": ["Our DFT code projects the states on free atoms' orbitals, made orthogonal by Löwdin's method, and our own script averages over energy, so counts and shares are approximate.", "A shell's centre is the mean energy of the middle 80% of its filled states, over all its element's atoms, and its marks are the means around their 10% and 90% points. Its count includes its share of the bonds, so a formally empty shell has one too.", "Energies are from the Fermi level, and states are counted down to −12 eV, or −17 for Ba 5p. A shell may have gaps between its marks, so its centre is a mean and needn't be a level. Weight in a distant band can pull a mark far out, and the centre too.", "Densities of states are of both spins, and are converged to about 5%, except beside narrow peaks and in dips. Those at the Fermi level are averaged over about 0.1 eV, so beside a steep edge they take in its tail.", "The rest of the states lies in shells that aren't named, such as most elements' outer s, or in no orbital, as between the atoms. Most metals' empty p shells aren't projected on, so their neighbours' counts and shares take in part of that weight.", "The empty d shell of Ba is projected on for the shares, and not for the counts.", "The d shell of Ba is wide enough to take in part of the neighbours' states, so its weight at the Fermi level can be too high.", "These states are calculated without spin–orbit coupling, which would split Ba 5p."], "caution": "The crystal's structure or ground state is in some doubt; see the notes after the results.", "structure": {"cell": {"a": 4.623, "b": 17.487, "c": 10.877}, "sites": [["Ba", "2a", 0, 0, 0], ["Ba", "4d", 0, 0.1183, 0.4036], ["Ba", "4d", 0, 0.3129, 0.6089], ["Ba", "4d", 0, 0.3617, 0.245], ["Pd", "4d", 0, 0.241, 0.9098], ["Ag", "2a", 0, 0, 0.6643], ["Ag", "2b", 0, 0.5, 0.7346]], "relaxed_in": "r²SCAN", "starting_structure": "a calculated one from the Alexandria database"}, "values": {"filled_shells": {"Ba 5p": {"electrons_per_atom": 6.0, "centre_eV": -14.48, "lower_mark_eV": -14.8, "upper_mark_eV": -14.2}, "Pd 4d": {"electrons_per_atom": 9.7, "centre_eV": -2.67, "lower_mark_eV": -2.9, "upper_mark_eV": -2.5}, "Ag 4d": {"electrons_per_atom": 9.9, "centre_eV": -4.97, "lower_mark_eV": -5.0, "upper_mark_eV": -4.9}}, "states_at_the_fermi_level_per_eV_per_atom": 0.75, "mean_states_per_eV_per_atom_in_ranges_from_the_fermi_level": {"−1.5 to 0 eV": 0.49, "−0.3 to 0 eV": 0.57, "0 to 0.3 eV": 0.94, "0 to 1.5 eV": 1.32}, "shares_at_the_fermi_level_percent": {"Ba 5d": 74, "Pd 4d": 2, "Ag 4d": 1, "the rest": 23}, "states_at_the_fermi_level_per_eV_per_atom_of_its_element": {"Ba 5d": 0.87, "Pd 4d": 0.086, "Ag 4d": 0.028}}, "ground_state": {"method": "r²SCAN", "program": "our DFT code", "energy_above_hull_meV_per_atom": 65, "magnetic_order": "ferromagnetic", "kind_of_order_is_decided_in_this_method": false}, "notes_on_the_results": {"notes": ["Within 1.5 eV of the Fermi level the density of states, per eV and atom and averaged over about 0.1 eV, is highest (1.55) at +0.50 eV. Unaveraged, it is under 0.002, as in a gap or a very light band, from about −1.79 to −1.49 eV.", "The remaining notes are on the crystal's structure and ground state.", "The magnetic order is undecided, since the lowest states are too close to rank with confidence. DFT often gives a metal weak moments that the real one lacks, so this one's may not be real."]}, "run_times": {"this_property": ["Our DFT code, r²SCAN single point with density of states, 2 runs (11 atoms, 8×8×8 k-mesh, 16×16×16 k-mesh for the density of states, spin-polarised): 12 to 22 min each on 32 vCPUs.", "Our DFT code, r²SCAN single point with density of states (11 atoms, 8×8×8 k-mesh, 16×16×16 k-mesh for the density of states, spin-polarised): 15 min on 16 vCPUs (AMD EPYC).", "Together these used 22 vCPU-hours.", "Of these, the runs added for the analysis of the shells (methods run: r²SCAN) used 10 vCPU-hours.", "Of these, the runs added for the analysis of the Fermi level (methods run: r²SCAN) used 12 vCPU-hours.", "A calculation may also rest on runs that weren't added for it."]}}